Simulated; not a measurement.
{"title": "H• breaking the Si–Si back bond of (*Si)₂(*SiH)SiH, on Si(100)-(2×1), with one H on each dimer atom (strained by -2%)", "sort": "a radical's attack on a back bond", "process": "chemical etching, by neutral molecules or atoms in a vacuum, with no ions, light or solvent", "equation": "(*Si)₂(*SiH)SiH + H(g) → (*Si)(*SiH)SiH₂ + *Si•", "notation": "A star marks an atom that is bound to the rest of the solid, a dot a dangling bond, and (g) one molecule or atom in the gas.", "surface": "Si(100)-(2×1), with one H on each dimer atom. The slab was compressed by 2% along both directions of its plane, and its held atoms kept their heights.", "molecules": ["H, hydrogen atom"], "series": [{"series": "A radical breaks one of a surface atom's bonds (the etchant: H; the surface: Si(100)-(2×1), with one H on each dimer atom; the site: 1; the atom's end groups: H; the atom's bonds to the solid: 3; the atom that the radical attacks: the reacting one; the strain, in %: -2; the kind of bond: one to the solid)", "what_changes": "the bond", "here": "to *Si (a back bond)"}, {"series": "A radical breaks one of a surface atom's bonds (the etchant: H; the surface: Si(100)-(2×1), with one H on each dimer atom; the site: 1; the bond: to *Si (a back bond); the atom's end groups: H; the atom's bonds to the solid: 3; the atom that the radical attacks: the reacting one)", "what_changes": "the strain, in %", "here": "-2"}], "method": {"slab": "The slab was cut from the bulk crystal, with 7 atomic layers and an H-capped back. The lowest 2 layers and their H are held. For this record DFT relaxed all but the 32 held atoms of the slab's 80 (Si₅₆H₂₄), in a periodic cell of 10.65 by 10.65 Å at 90° (1.14 nm²) that is 25 Å high. The cell's sides and the held atoms' places were set beforehand, with our DFT code, another plane-wave PAW code.", "dft": "Plane-wave PAW DFT in VASP 6.6.1, with a cutoff of 500 eV, a 2×2 mesh of k-points shifted from Γ by 0.5 and 0.5 of a step, Gaussian smearing of 0.01 eV and a dipole correction. Each gas is one molecule in a box, at the same cutoff. The PAW datasets are VASP's H_GW and Si, whose projectors are applied in real space on slabs. Structures were converged on r²SCAN+rVV10's own forces, to 0.03 eV/Å unless a doubt says otherwise, by our optimiser, in which a learned potential only chooses the next point. Each energy is then a single point from a fresh start, with its total moment held at a whole number. Where a closed shell on a slab had orbitals that polarise easily, or a narrow gap, a start with opposed moments was tried too, and a triplet if that won, if the gap was narrow or, in r²SCAN+rVV10, if one atom had filled and empty levels close together. A molecule with a small gap was tried at other total moments. Other methods began from r²SCAN+rVV10's moments, and on a slab kept an open shell's total. The lowest state is given, and that search can miss a lower one. The values in HSE06-D3(BJ), rev-vdW-DF2 and RPBE are such single points on r²SCAN+rVV10's structures, and not those methods' own minima or saddles. RPBE has no dispersion term, so can put a state that dispersion binds, as it does a large adsorbed molecule, far too high. Short launches in RPBE start each run, seed its spins, and print the charges of r²SCAN+rVV10's orbitals, which they then hold still. Their energies and forces, of which VASP can warn, aren't used. HSE06's exact exchange is on VASP's coarser grid (PRECFOCK = Fast), which by an estimate puts about 1% of such cases off by 0.02 to 0.05 eV, or over 10% of a small value.", "search": "Paths were searched with the potential PET-MAD (PET-MAD-S 1.6, learned from r²SCAN without spin), with D3(BJ) added. From 2 choices of reacting atoms it relaxed 80 poses with the bonds half made, tried to climb from 3 of them to saddles, and drove the bonds from 26 other starts, and found 0 paths. The lowest paths, if any, were then tried in DFT. A lower path, or another reaction altogether, may exist. Any barrier between the gas and the path's start wasn't searched for in DFT. Beside those counts, a second search from 24 new starts, with another learned potential, offered DFT no further path. Paths that begin after some other reaction were refused. The lowest product was also sought by a second search, from new starts. Products with no other broken bond were also sought from every side of the bond. The searches for paths gave DFT none of this step. In a further try DFT led the etchant to the bond along 5 open lines, which PET-MAD had helped to choose. On a line, one of the etchant's atoms was held near points 0.2 Å apart while the rest relaxed roughly, and was then let go. Saddles were sought freely from the humps of any line that ended as asked. Of 5 starts, 2 gave the step's new bonds with no other change, and 3 took the etchant to another atom or bond. The path that is given came from that try.", "clusters": "A value “on a cluster” is the slab's in HSE06-D3(BJ), plus the named method's less HSE06-D3(BJ)'s on H17Si9, which is cut from each structure around the reacting atoms, with H on its 12 cut bonds. A gas is its own cluster. Those runs are PySCF's, all-electron and scalar-relativistic (X2C), with density fitting and no counterpoise correction. The functionals are in x2c-TZVPPall with added diffuse functions, and the VV10 and rVV10 terms are evaluated on densities that were converged without them. Whatever the cluster leaves out, such as most of a molecule's binding by dispersion, stays the hybrid's. As a test of the cut, the change from r²SCAN+rVV10 to HSE06-D3(BJ) in the reaction energy differs by 0.03 eV between cluster and slab, or 3% of that value. In six steps of deposition, ωB97M-V's values on a cluster lay a mean 0.07 eV (6%) from its values on the whole slab in our DFT code, mostly binding more, and 0.19 eV (25%) for one adsorption.", "zero_point_terms": "They are harmonic, from the vibrations of 11 atoms at and around the reacting bonds, with all the others held. DFT's are from central differences of 0.03 Å, which soften the turning of an X–H, so that a free H₂'s or HF's reads up to about 200i cm⁻¹. "}, "known_errors": ["For five abstractions of H from silanes and germane by H or Br atoms in the gas, whose measured activation energies are 0.03 to 0.22 eV, r²SCAN+rVV10 and HSE06-D3(BJ) gave no barrier, and CCSD(T) on r²SCAN+rVV10's paths was 67% too low, so all missed our mark. The highest step of one atom's removal didn't predict the measured activation energies of eight whole etches of Si and SiO₂, and missed our mark. Three of those, all by halogens or their atoms, had a stage for which no path to a stable product was found, and the other five were off by 0.8 eV on average (about 80%). These checks, and any counts of repeated searches, are from calculations in our DFT code, another code. The quickest 26 of 28 steps that were searched afresh in both codes had the same sort of outcome, though in one a search found only a part of the path. Their r²SCAN+rVV10 barriers and other energies differed by a mean 0.018 eV (under 2%), and by at most 0.05 eV but for two reaction energies (0.13 and 0.28 eV), whose searches probably found different products. The other 2 weren't compared.", "In a random 44 steps with a whole barrier, a harder search from another seed moved that by a mean 0.04 eV (3%), and lowered no highest saddle by over 0.05 eV, but in two it found only a barrier 0.3 or 0.5 eV (5 or 48%) higher. Of eight with a partial or stray path, it lowered one by 1.05 eV (75% of those barriers' mean). Of 11 with no barrier, it gave a saddle in one. ", "Energies are electronic ones, extrapolated to no smearing, with no zero-point, thermal or entropy terms and no spin–orbit coupling. They hold for this slab and coverage, and the slab's size wasn't varied for this case."], "doubts": ["Semilocal DFT spreads an unpaired electron too widely, which usually lowers a radical's barriers, and can remove them.", "This is the flat monohydride, whereas a wafer that was last cleaned in HF is rougher and richer in H."], "reacting_bonds": {"mechanism_searched": "The radical binds to the reacting Si atom, and the bond parts. An attack on the bond's other atom is another step.", "site_and_mechanism": "directly", "bonds_to_form": ["Si49–H81"], "bonds_to_break": ["Si49–Si48"]}, "outcome": "No barrier was found along this path. DFT followed it to the reacted state. It starts 0.05 eV below the reactants apart, with the gas's nearest atom 2.4 Å from one of the surface's. The etchant was led in along one line, and was let go 1.9 Å from the atom at which it was aimed. From any point to a later one the energy rose by no more than 0.01 eV. A free etchant may well be drawn to another atom first.", "values": [{"quantity": "barrier from the path's start to its end", "definition": "No saddle was found, in r²SCAN+rVV10. The other methods didn't test that.", "eV": {"r²SCAN+rVV10": 0.0}}, {"quantity": "reaction energy", "definition": "The energy of the path's end less that of the reactants apart. It's negative where the step releases energy. The product is the minimum in which this path ends, and may not be the lowest.", "eV": {"r²SCAN+rVV10": -0.97, "HSE06-D3(BJ)": -0.91, "rev-vdW-DF2": -1.07, "RPBE": -0.86, "ωB97M-V on a cluster": -0.93}, "agreement": "The slab's 3 methods with dispersion agree on the sign, and span 0.16 eV, or 16% of r²SCAN+rVV10's value. RPBE, without dispersion, has the same sign as r²SCAN+rVV10.", "zero_point_term_to_add_eV": {"r²SCAN+rVV10": 0.19}}], "notes": ["A separate search over sites and conformers found no product of this equation alone that lies more than 0.05 eV below this path's."], "states": {"about": "All of these are r²SCAN+rVV10's, unless a key names another method. An atom's number is its place in the cell, and a bonded neighbour is any atom within about 1.3 times the sum of the covalent radii, which at a saddle can be a mere contact. Energies count from the surface before the step, with any arriving gas far away. Stiff vibrations are the harmonic ones above 1300 cm⁻¹, of the atoms around the reacting bonds alone. An atom's moment is that within its Voronoi cell. A slab's gap and edges are those of the whole thin slab at its k-points, surface states and underside included, so they aren't the material's own. Those points omit Γ, so they can overstate even the slab's gap, and serve only to compare states. The dipole is the whole cell's, and is positive where its positive end is on top. Bader's charges are left out where their basins were doubtful, and on a slab with covalent bonds between like atoms, where their signs can mislead. Hirshfeld's are on another scale, and are usually several times smaller. ", "in_order": [{"state": "the surface before the step", "is": "a minimum", "lengths_Å": {"Si49–Si48": 2.33}, "stiff_vibrations_per_cm": [2156, 2158, 2164], "bonded_neighbours_Å": {"Si48": "Si36 2.33, Si49 2.33, Si56 2.33, Si33 2.35", "Si49": "H73 1.49, Si48 2.33, Si41 2.33, Si52 2.40"}, "hirshfeld_charges_e": {"Si48": -0.01, "Si49": 0.07}, "gap_eV": {"r²SCAN+rVV10": 1.65, "HSE06-D3(BJ)": 2.11}, "band_edges_from_the_vacuum_eV": {"r²SCAN+rVV10": {"highest_filled": -5.05, "lowest_empty": -3.39}, "HSE06-D3(BJ)": {"highest_filled": -5.29, "lowest_empty": -3.18}}, "dipole_e_Å": 0.04}, {"state": "the arriving gas", "is": "an atom of H", "bonded_neighbours_Å": {"H81": "none"}, "hirshfeld_charges_e": {"H81": 0.0}, "moments_muB": {"molecule": 1.0, "H81": 1.0}}, {"state": "the path's start", "is": "no minimum, but the outer end of the line along which the etchant was led", "energy_eV": -0.05, "lengths_Å": {"Si49–H81": 3.55, "Si49–Si48": 2.33}}, {"state": "the path's end", "is": "a minimum", "energy_eV": -0.97, "lengths_Å": {"Si49–H81": 1.5, "Si49–Si48": 3.18}, "stiff_vibrations_per_cm": [2093, 2149, 2162, 2176], "bonded_neighbours_Å": {"Si48": "Si36 2.30, Si33 2.32, Si56 2.33", "Si49": "H73 1.49, H81 1.50, Si52 2.38, Si41 2.38", "H81": "Si49 1.50"}, "hirshfeld_charges_e": {"Si48": 0.02, "Si49": 0.12, "H81": -0.08}, "moments_muB": {"cell": 1.0, "Si48": 0.54}, "gap_eV": {"r²SCAN+rVV10": 0.76, "HSE06-D3(BJ)": 1.08}, "dipole_e_Å": 0.01}]}, "structures": {"about": "Positions in Å of the reacting groups and the atoms that hold them, with the vacuum along +z. The minima and saddles are r²SCAN+rVV10's. The slab is periodic in its plane, so two bonded atoms may be printed a cell apart.", "the path's start": "Si33 0.00 5.33 12.53; Si36 2.66 2.66 12.30; Si41 4.06 6.59 13.80; Si48 1.40 3.93 13.80; Si49 3.15 4.84 15.05; Si52 4.84 3.15 15.05; Si56 0.48 2.18 15.05; H73 2.75 5.24 16.43; H81 4.07 6.05 18.25", "the path's end": "Si33 -0.03 5.35 12.49; Si36 2.69 2.68 12.28; Si41 4.04 6.53 13.87; Si48 1.36 3.92 13.68; Si49 3.65 4.96 15.63; Si52 4.96 3.05 15.10; Si56 0.51 2.23 15.04; H73 2.30 4.73 16.22; H81 4.43 5.57 16.76"}, "run_times": ["search for the step's paths with the learned potential PET-MAD and D3(BJ), 2 runs (81 atoms): 372 to 2,848 s each on 16 vCPUs (AMD EPYC).", "starts for a second search with the learned potential PET-MAD and D3(BJ), 2 runs (81 atoms): 74 to 105 s each on 8 vCPUs (AMD EPYC).", "searches for saddles and their ends with a learned potential, and not DFT, 2 runs (81 atoms): 30 to 138 s each on one shared H100.", "search for the lowest product with the learned potential PET-MAD and D3(BJ) (81 atoms): 122 s on 16 vCPUs (AMD EPYC).", "single points of a molecule or a capped cluster in HSE06-D3(BJ), ωB97M-V, r²SCAN+rVV10, in a triple-zeta basis, in PySCF, 2 runs (28 to 29 atoms): 279 to 718 s each on 16 vCPUs (AMD EPYC).", "single points of a molecule or a capped cluster in HSE06-D3(BJ), ωB97M-V, r²SCAN+rVV10, in a triple-zeta basis, in PySCF, 3 runs (1 to 26 atoms): 7 to 618 s each on 8 vCPUs (AMD EPYC, Intel Xeon).", "search for open lines to the bond with the learned potential PET-MAD and D3(BJ) (81 atoms): 279 s on 16 vCPUs (AMD EPYC).", "first guesses at the step's saddles with the learned potential PET-MAD and D3(BJ) (81 atoms): 93 s on 16 vCPUs (AMD EPYC).", "relaxations with a learned potential, and not DFT (81 atoms): 16 s on one shared H100.", "checks of the proposed structures with the learned potential PET-MAD and D3(BJ) (81 atoms): 23 s on 8 vCPUs (AMD EPYC).", "search for an intact product with the learned potential PET-MAD and D3(BJ) (81 atoms): 276 s on 16 vCPUs (AMD EPYC)."]}